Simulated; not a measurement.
{"material": "AlN with Mg on 8.33% of the cation sites and Zr on 8.33% of the cation sites, as a (0001) film at -1% biaxial strain", "series": ["AlN with 4 Mg on cation sites and 4 X on cation sites, in a cell of 48 formula units, as a film at -1% strain: the element X changes", "AlN with 4 Mg on cation sites and 4 Zr on cation sites, in a cell of 48 formula units, as a film: the strain changes", "AlN with 4 X on cation sites and 4 Zr on cation sites, in a cell of 48 formula units, as a film at -1% strain: the element X changes", "AlN with n Mg on cation sites and n Zr on cation sites, in a cell of 48 formula units, as a film at -1% strain: the number n changes"], "method": "Plane-wave PAW DFT in our DFT code, with static nuclei, in a neutral periodic cell of 48 formula units, Al40Mg4Zr4N48. Structures were searched with the learned potential PET-MAD, which also proposed the steps, and relaxed on r²SCAN+rVV10's forces at the k-point (¼, ¼, ¼). Values in r²SCAN, PBEsol and LDA are each relaxed again in that functional, on its own lattice, and HSE06's are single points on the r²SCAN+rVV10 structures. Energies, gaps and charges are taken on four k-points that include Γ, after a search for lower electronic states, which also tries spin in the main method, and in the others if the gap is narrow. A gap is between the last filled and the first empty level there, a defect's included. The smooth cutoff is centred at 570 eV, or 510 eV in HSE06. The film is a bulk cell with no surfaces, whose plane is held at this strain from the same composition's stress-free wurtzite phase (positive is tensile). Its height is free. The cations are in one fixed quasi-random arrangement. Coordinations are Hoppe's effective ones, with their weighted bond lengths. The layered structure is the wurtzite's own cell, relaxed with each column's mean buckling held at zero, so it needn't be a minimum. Two cells' levels are lined up by the mean electrostatic potential at their N atoms. There is no vibrational, surface or interface energy.", "known_errors": ["The checks against measurements give mean differences, for r²SCAN+rVV10 unless another method is named. Our marks were set beforehand. A value's is in brackets, and changes between compositions or stresses have to be within 50% of their size, with 80% going the right way.", "The lattice constant a, against AlScN and GaScN films: 0.8% off on 13 values (mark 1%); the changes are 31% off; 9 of 9 go the right way. This met our marks.", "The ratio c/a, against AlScN, AlBN, GaScN and ZnMgO films: 0.9% off on 20 values (mark 1.5%); the changes are 33% off; 12 of 12 go the right way. This met our marks.", "The HSE06 gap, against AlScN, AlBN, AlYN and ZnMgO films: 12% off on 13 values (mark 10%); the changes are 39% off; 7 of 8 go the right way. This missed our marks.", "The dopant's share past which rock salt is lower than wurtzite, against where it first appears in films: 33% off on 4 values (mark 25%). This missed our marks. It's 49% against 35 to 40% in AlScN, 37% against 58% in ZnMgO, and 19% against 30% in AlCrN.", "Other dopants weren't checked, nor the effects of vacancies or strain.", "VASP's r²SCAN+rVV10 differs by 1% on 7 energies (of 339 meV per formula unit on average).", "In undoped crystals, on 33 energies (of 350 meV per formula unit on average), the differences from the RPA are 3% for r²SCAN+rVV10, 5% for r²SCAN, 9% for PBEsol, 6% for LDA and 4% for HSE06.", "A doped cell's stress-free phases are searched twice, the second time harder. So a lower form may remain.", "Another quasi-random arrangement of the dopants changed 36 energies between phases by 5% on average, and 27 meV per formula unit at most."], "energy_over_the_wurtzite_phase_meV_per_formula_unit": {"layered hexagonal (held flat)": {"r²SCAN+rVV10": 395.3, "r²SCAN": 398.8, "PBEsol": 358.4, "LDA": 364.8, "HSE06": 388.5, "methods_agree_on_the_sign": "yes"}}, "lowest_of_these": {"r²SCAN+rVV10": "wurtzite", "r²SCAN": "wurtzite", "PBEsol": "wurtzite", "LDA": "wurtzite", "HSE06": "wurtzite"}, "changes": {"from": "AlN with Mg on 8.33% of the cation sites and Zr on 8.33% of the cation sites, as a (0001) film at 0% biaxial strain", "the layered hexagonal (held flat) phase's energy over the wurtzite phase's, in meV per formula unit": {"r²SCAN+rVV10": 72.3, "r²SCAN": 70.6, "PBEsol": 71.0, "LDA": 74.1, "HSE06": 71.0, "methods_agree_on_the_sign": "yes"}, "the wurtzite phase's gap, in eV": {"r²SCAN+rVV10": 0.04, "r²SCAN": 0.04, "PBEsol": 0.04, "LDA": 0.04, "HSE06": 0.03, "methods_agree_on_the_sign": "too close to tell"}, "the wurtzite phase's last filled and first empty levels, in eV": {"HSE06": [-0.09, -0.05]}}, "phases": {"wurtzite": {"search": "PET-MAD relaxed 17 starts, of which 17 kept this phase, and r²SCAN+rVV10 refined 1.", "r²SCAN+rVV10": {"a_A": 3.142, "c_A": 5.041, "c_over_a": 1.604, "mean_u": 0.3829, "least_and_most_buckling_of_a_column_A": [0.36, 0.66], "volume_per_cation_site_A3": 21.56, "by_element": {"Al": {"coordination": 4.0, "bond_A": 1.888, "bader_charge_e": 2.5}, "Mg": {"coordination": 4.0, "bond_A": 2.043, "bader_charge_e": 1.69}, "Zr": {"coordination": 4.0, "bond_A": 2.048, "bader_charge_e": 2.29}, "N": {"coordination": 3.9, "bond_A": 1.906, "bader_charge_e": -2.41}}, "mean_stress_in_the_plane_GPa": -4.3}, "r²SCAN": {"a_A": 3.146, "c_A": 5.049}, "PBEsol": {"a_A": 3.151, "c_A": 5.047}, "LDA": {"a_A": 3.126, "c_A": 5.005}, "gap_eV": {"r²SCAN+rVV10": 2.97, "r²SCAN": 2.98, "PBEsol": 2.56, "LDA": 2.55, "HSE06": 3.76}}, "layered hexagonal (held flat)": {"r²SCAN+rVV10": {"a_A": 3.142, "c_A": 4.552, "c_over_a": 1.449, "mean_u": 0.5, "least_and_most_buckling_of_a_column_A": [0.0, 0.0], "volume_per_cation_site_A3": 19.46, "by_element": {"Al": {"coordination": 3.4, "bond_A": 1.813, "bader_charge_e": 2.52}, "Mg": {"coordination": 3.9, "bond_A": 1.965, "bader_charge_e": 1.7}, "Zr": {"coordination": 4.0, "bond_A": 2.008, "bader_charge_e": 2.29}, "N": {"coordination": 3.4, "bond_A": 1.833, "bader_charge_e": -2.43}}, "mean_stress_in_the_plane_GPa": -35.3}, "r²SCAN": {"a_A": 3.146, "c_A": 4.573}, "PBEsol": {"a_A": 3.151, "c_A": 4.535}, "LDA": {"a_A": 3.126, "c_A": 4.484}, "gap_eV": {"r²SCAN+rVV10": 2.03, "r²SCAN": 2.06, "PBEsol": 1.61, "LDA": 1.56, "HSE06": 2.76}, "last_filled_and_first_empty_levels'_shifts_from_the_wurtzite_phase_eV": {"HSE06": [1.25, 0.24]}}}, "r²SCAN+rVV10_structure_of_the_wurtzite_phase": {"cell_A": [[9.427, 0.0, 0.0], [0.0, 10.886, 0.0], [0.0, 0.0, 10.082]], "fractional_positions": {"Al": "0.9995 0.9998 0.9977; 0.1656 0.2465 0.9977; 0.0018 0.1612 0.2506; 0.1643 0.4075 0.2487; 0.9988 0.9986 0.5014; 0.1630 0.2448 0.5016; 0.9997 0.1653 0.7497; 0.1638 0.4117 0.7528; 0.0055 0.5027 0.9940; 0.1597 0.7559 0.9947; 0.0019 0.6730 0.2541; 0.1626 0.9258 0.2516; 0.9965 0.5007 0.5089; 0.1608 0.7587 0.5051; 0.0004 0.6685 0.7494; 0.1651 0.9199 0.7502; 0.3326 0.0003 0.9966; 0.5014 0.2481 0.9989; 0.3318 0.1680 0.2492; 0.5016 0.4023 0.2480; 0.5031 0.2426 0.5015; 0.3342 0.1630 0.7498; 0.3325 0.4918 0.0007; 0.4995 0.7559 0.9895; 0.5010 0.9300 0.2543; 0.5028 0.7587 0.5110; 0.4984 0.9199 0.7506; 0.8324 0.2455 0.9921; 0.6662 0.1588 0.2523; 0.6693 0.9979 0.5017; 0.8333 0.2450 0.5066; 0.6650 0.1651 0.7495; 0.8350 0.4162 0.7544; 0.6630 0.4989 0.9902; 0.8388 0.7535 0.9923; 0.8367 0.9237 0.2523; 0.6723 0.4982 0.5139; 0.8369 0.7527 0.5084; 0.6696 0.6694 0.7511; 0.8355 0.9180 0.7508", "Mg": "0.3323 0.0028 0.4993; 0.5015 0.4095 0.7535; 0.3306 0.6698 0.7580; 0.6672 0.0003 0.9966", "Zr": "0.3269 0.6707 0.2281; 0.3329 0.4955 0.4966; 0.8384 0.4121 0.2450; 0.6685 0.6751 0.2492", "N": "0.9992 0.0025 0.1876; 0.1616 0.2470 0.1874; 0.9970 0.1648 0.4396; 0.1469 0.4101 0.4356; 0.9988 0.0026 0.6890; 0.1647 0.2479 0.6906; 0.0001 0.1660 0.9384; 0.1659 0.4134 0.9422; 0.0156 0.5101 0.1853; 0.1497 0.7638 0.1849; 0.9986 0.6641 0.4419; 0.1537 0.9147 0.4346; 0.0004 0.4995 0.6958; 0.1548 0.7573 0.6896; 0.0011 0.6656 0.9380; 0.1650 0.9190 0.9409; 0.3311 0.0028 0.1913; 0.5034 0.2417 0.1899; 0.3316 0.1835 0.4335; 0.5204 0.4101 0.4370; 0.3304 0.9992 0.7008; 0.4994 0.2358 0.6846; 0.3327 0.1681 0.9420; 0.4979 0.4155 0.9552; 0.3335 0.4816 0.1995; 0.5014 0.7699 0.1801; 0.3335 0.6805 0.4399; 0.5117 0.9132 0.4380; 0.3215 0.4941 0.6915; 0.5102 0.7546 0.6942; 0.3293 0.6633 0.9746; 0.4887 0.9142 0.9358; 0.6701 0.9984 0.2007; 0.8340 0.2361 0.1848; 0.6711 0.1647 0.4410; 0.8343 0.4149 0.4501; 0.6699 0.9993 0.6913; 0.8344 0.2509 0.6934; 0.6661 0.1780 0.9342; 0.8367 0.4177 0.9494; 0.6560 0.4965 0.1833; 0.8466 0.7579 0.1852; 0.6685 0.6647 0.4532; 0.8350 0.9140 0.4418; 0.6782 0.5049 0.6972; 0.8353 0.7509 0.6937; 0.6682 0.6680 0.9462; 0.8454 0.9124 0.9354"}}, "run_times": ["one phase's search with PET-MAD, and its r²SCAN+rVV10 relaxations in our DFT code (96 atoms): 162 s on 4 vCPUs (AMD EPYC).", "one phase's search with PET-MAD, and its r²SCAN+rVV10 relaxations in our DFT code (96 atoms): 140 s on 8 vCPUs (AMD EPYC).", "one phase's r²SCAN+rVV10 relaxations in our DFT code as a clamped film, with starts and steps from PET-MAD (96 atoms): 94 s on 8 vCPUs (Intel Xeon).", "one route's r²SCAN+rVV10 relaxations and elastic bands in our DFT code, with starts and steps from PET-MAD (96 atoms): 708 s on 8 vCPUs (AMD EPYC 9755).", "r²SCAN+rVV10 single points in our DFT code, with a search for lower electronic states and Bader charges (96 atoms): 505 s on 8 vCPUs (Intel Xeon 6975P-C).", "the phases, bands and saddle relaxed again in r²SCAN, in our DFT code, with steps from PET-MAD (96 atoms): 390 s on 8 vCPUs (AMD EPYC 9755).", "r²SCAN single points in our DFT code, with a search for lower electronic states (96 atoms): 241 s on 8 vCPUs (AMD EPYC 9755).", "the phases, bands and saddle relaxed again in PBEsol, in our DFT code, with steps from PET-MAD (96 atoms): 323 s on 8 vCPUs (AMD EPYC 9755).", "PBEsol single points in our DFT code, with a search for lower electronic states (96 atoms): 73 s on 8 vCPUs (AMD EPYC 9755).", "the phases, bands and saddle relaxed again in LDA, in our DFT code, with steps from PET-MAD (96 atoms): 351 s on 8 vCPUs (AMD EPYC 9755).", "LDA single points in our DFT code, with a search for lower electronic states (96 atoms): 50 s on 8 vCPUs (AMD EPYC 9755).", "HSE06 single points in our DFT code, with a search for lower electronic states (96 atoms): 25 s on one H100."]}